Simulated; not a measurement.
{"formula": "Pd3VTe4", "space_group": "R3m", "property": "relaxed structure and formation energy", "method": {"name": "r²SCAN+rVV10", "program": "our DFT code"}, "notes": ["DFT took every step of the relaxation. No distortion of lower symmetry was looked for, except any that an order of spins or orbitals brings, so the crystal may be unstable against one.", "The values with spin–orbit coupling rest on a further run, with no atom moved. All the others leave it out. In our tests on six compounds, our DFT code and VASP differed by 0.01 eV per atom on average in the coupling's effect on the formation energy.", "The hull is built from a list of measured and predicted phases of these elements, in the same method. Most of those were relaxed by a learned potential and then loosely by DFT, which in a few left the potential's cell as it was.", "In our tests the cohesive energies of 22 transition metals missed by 0.4 eV per atom on average, and a compound carries its elements' errors in proportion.", "The states at the Fermi level are averaged over about 0.1 eV.", "A label such as Te1 counts that element's sites, in the structure's order.", "The formation energy is relative to fcc Pd (ferromagnetic in r²SCAN+rVV10, unlike the real metal; the moments lower that metal by about 10 meV per Pd atom), bcc V and trigonal Te.", "Our list of phases has no other structure of this formula, so none was compared.", "This is the lowest state found from five collinear starts."], "values": {"formation_energy_eV_per_atom": -0.31, "energy_above_hull_meV_per_atom": 138, "cohesive_energy_eV_per_atom": 3.85, "band_gap_eV": 0.0, "states_at_fermi_level_per_eV_per_atom": 0.43, "unenhanced_sommerfeld_coefficient_mJ_per_K2_per_mol_of_atoms": 1.01, "density_g_per_cm3": 6.9, "volume_Å3_per_atom": 26.49, "magnetic_order": "none", "formation_energy_with_spin_orbit_eV_per_atom": -0.3, "band_gap_with_spin_orbit_eV": 0.0, "states_at_fermi_level_with_spin_orbit_per_eV_per_atom": 0.44, "dimensions_of_bonding": 3, "is_polar": true, "nearest_neighbours_Å": {"V–Te": 2.57, "Pd–Te": 2.61}, "neighbours": {"Pd": "4 Te (3 at 2.61 and 1 at 2.62 Å) and 2 V at 3.02 Å [PdTe₄, with angles of 99, 107, 108 and 120°]", "V": "4 Te (1 at 2.57 and 3 at 2.58 Å) and 6 Pd at 3.02 Å [VTe₄ tetrahedron]", "Te1": "1 V at 2.57 Å and 3 Pd at 2.62 Å", "Te2": "1 V at 2.58 Å and 3 Pd at 2.61 Å"}, "shortest_distances_of_other_pairs_Å": {"Pd–Pd": 3.64}, "lowest_mixture_of_other_formulas": [{"formula": "Pd3Te2", "space_group": "R32", "share_of_atoms": 0.625, "formation_energy_eV_per_atom": -0.389, "structure_is_from": "OQMD"}, {"formula": "VTe2", "space_group": "Pa-3", "share_of_atoms": 0.375, "formation_energy_eV_per_atom": -0.547, "structure_is_by_analogy": true}], "energy_above_that_mixture_meV_per_atom": 138}, "structure": {"cell": {"a": 7.933, "c": 11.665}, "sites": [["Pd", "9b", 0.1528, 0.8472, 0], ["V", "3a", 0, 0, 0.186], ["Te", "3a", 0, 0, 0.4065], ["Te", "9b", 0.1573, 0.8427, 0.7762]], "relaxed_in": "r²SCAN+rVV10", "before_relaxation": {"source": "a calculated one from the Alexandria database", "space_group": "R3m", "cell": {"a": 8.054, "c": 11.783}, "sites": [["Pd", "9b", 0.1536, 0.8464, 0], ["V", "3a", 0, 0, 0.1844], ["Te", "3a", 0, 0, 0.4042], ["Te", "9b", 0.1583, 0.8417, 0.7756]]}}, "notes_on_the_results": {"notes": ["Through its 4 Te, Pd shares edges with 2 V, and corners with 8 Pd (Pd–Te–Pd 88 to 120°). Through its 4 Te, V shares edges with 6 Pd."], "on_the_method": {"known_error": "On compounds with a large volume per atom in our tests, it missed measured formation enthalpies by 0.06 eV per atom and volumes by 1.7% on average. Its competing phases and elements may have used any of our builds. Put on one zero, their energies agreed within 0.13 meV per atom in nine of ten, but about one magnetic run in fifty ended in another state."}}, "run_times": {"relaxation_and_ground_state": ["The learned potential PET-OMat, first guess at the structure, which DFT may not use (8 atoms): 10 s on 4 vCPUs (AMD EPYC).", "Our DFT code, r²SCAN+rVV10 single point, 19 runs (8 atoms): from 11 s (6×6×6 k-mesh, light settings) to 27 s (500 k-points) on 4 vCPUs (AMD EPYC), summing to 6.0 min.", "Our DFT code, r²SCAN+rVV10 single point, 10 runs (spin-polarised): from 16 s (16 atoms, 72 k-points, light settings) to 68 s (32 atoms, 64 k-points, light settings) on 16 vCPUs (AMD EPYC), summing to 4.6 min.", "Our DFT code, r²SCAN+rVV10 relaxation, 18 runs: from 12 s (8 atoms, 80 k-points, spin-polarised, 4 steps) to 7.2 min (32 atoms, 256 k-points, spin-polarised, 4 steps) on 16 vCPUs, summing to 26 min.", "Our DFT code, r²SCAN+rVV10 single point with band energies (8 atoms, 200 k-points, bands at 162 k-points): 15 s on 16 vCPUs (AMD EPYC).", "Our DFT code, r²SCAN+rVV10 single point with density of states (8 atoms, 108 k-points, 864-point k-mesh for the density of states): 21 s on 16 vCPUs (Intel Xeon).", "Our DFT code, r²SCAN+rVV10+SOC single point with density of states (8 atoms, 108 k-points, 864-point k-mesh for the density of states): 23 s on 16 vCPUs (AMD EPYC).", "Together these used 8.7 vCPU-hours."]}}